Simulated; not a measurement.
{"formula": "Fe3Ga", "space_group": "Fm-3m", "property": "the elastic constants, and the bulk, shear and Young's moduli", "method": {"name": "small strains, starting from the crystal as relaxed in rev-vdW-DF2", "program": "VASP 6.6.1", "run_in": "rev-vdW-DF2", "as_run": ["VASP strained the relaxed crystal, in rev-vdW-DF2."], "in_general": "The cell is strained slightly along each independent direction, its atoms are relaxed, and the elastic constants are read from the stresses, in the ground state's own method and magnetic order. The moduli are Hill's means for a dense polycrystal at 0 K. They say how a perfect crystal gives at first, and nothing of when it yields or breaks. Our DFT code, VASP or ABINIT gives the forces and stresses, and our own scripts fit the constants to them. Outside our DFT code they also relax the atoms, and they correct VASP's stress for its cutoff.", "caveats": ["Fe–Ga crystals of this composition are usually body-centred cubic, and only partly ordered. This is their fully ordered form, in Fm-3m, with the same cubic axes."]}, "notes": ["VASP strained the relaxed crystal, in rev-vdW-DF2."], "caution": "Some of these results are doubtful; see the notes after them.", "values": {"bulk_modulus_in_GPa": 186, "shear_modulus_in_GPa": 59, "Young's_modulus_in_GPa": 160}, "structure": {"cell": {"a": 5.713}, "sites": [["Fe", "4a", 0, 0, 0], ["Fe", "8c", 0.25, 0.25, 0.25], ["Ga", "4b", 0.5, 0.5, 0.5]], "relaxed_in": "rev-vdW-DF2", "starting_structure": "a calculated one from the Materials Project"}, "notes_on_the_results": {"notes": ["Elastic constants in GPa (atoms relaxed under strains of about 2%): C₁₁ = 204, C₁₂ = 177, C₄₄ = 139.", "A polycrystal, by Hill's mean: bulk modulus 186 GPa, shear modulus 59.1 GPa, Young's modulus 160 GPa, Poisson's ratio 0.36. The crystal is so anisotropic that the mean is only a rough guide, since Reuss's and Voigt's bounds put the shear modulus between 29.2 and 89.0 GPa."]}, "run_times": {"this_calculation": ["The learned potential PET-OMat, finite-difference Hessian to precondition DFT's relaxation, 3 runs (4 atoms): 1 to 11 s each on 4 vCPUs (AMD EPYC), summing to 22 s.", "VASP, rev-vdW-DF2 relaxation in a fixed cell for the elastic constants, 3 runs (4 atoms, 18×18×18 k-mesh, spin-polarised): from 1.8 min (1 step) to 14 min (2 steps) on 16 vCPUs, summing to 28 min.", "Together these used 7.6 vCPU-hours."]}}